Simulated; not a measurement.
{"formula": "NaCaF4", "space_group": "C2/m", "property": "band gap", "method": {"name": "HSE06, without phonons or spin–orbit coupling", "program": "dft", "known_error": "We have no test on such magnets, and in our tests on 44 magnetic insulators of 3d metals HSE06 missed the measured gap by 0.7 eV on average."}, "notes": ["The least direct gap is taken within one spin.", "Coordinates of k are in the reciprocal axes of the conventional cell.", "The remaining notes are on the crystal's structure and ground state.", "r²SCAN can choose the wrong magnetic order, or give one to a crystal that really has none."], "caution": "The crystal's structure or ground state is in some doubt; see the notes after the results.", "structure": {"cell": {"a": 6.407, "b": 4.011, "c": 6.201, "beta": 101.52}, "sites": [["Na", "2a", 0, 0, 0], ["Ca", "2d", 0, 0.5, 0.5], ["F", "4i", 0.1386, 0, 0.3715], ["F", "4i", 0.3941, 0, 0.1025]], "relaxed_in": "r²SCAN", "starting_structure": "a calculated one from the Alexandria database"}, "values": {"band_gap_eV": 2.59, "gap_type": "indirect", "valence_top_at": "zone-boundary point k = (1, 0, −0.5)", "conduction_bottom_at": "zone-boundary point k = (0, 0, 0.5)", "least_direct_gap_eV": 2.69, "least_direct_gap_at": "zone-boundary point k = (1, 0, −0.5)", "sizes_of_the_largest_moments_within_atomic_spheres_μB": {"F": 0.47}}, "ground_state": {"method": "r²SCAN", "program": "dft", "energy_above_hull_meV_per_atom": 45, "band_gap_eV": 1.22, "magnetic_order": "ferromagnetic", "kind_of_order_is_decided_in_this_method": false}, "notes_on_the_results": {"notes": ["Both edges belong to the minority spin.", "The remaining notes are on the crystal's structure and ground state.", "The magnetic order is undecided, since the lowest states are too close to rank with confidence."]}, "run_times": {"this_property": ["HSE06 single point with band energies (6 atoms, 108 k-points, bands at 7 k-points, spin-polarised): 12 s on 16 vCPUs (Intel Xeon)."]}}